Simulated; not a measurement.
{"formula": "Ca3MgTe4", "space_group": "Cmmm", "property": "large polarons", "method": {"name": "r²SCAN+rVV10, by Fröhlich's model and Feynman's solution of it, from the band masses, the Born charges and the vibrations at Γ, with the response to a field in r²SCAN", "program": "dft", "known_error": "In our tests on six simple semiconductors and halides, the electrons' coupling lay within 20% of the value that follows from measurements in five (listed by Devreese, arXiv:cond-mat/0004497) and was half of it in CuCl (whose measured phonon we took from memory), and holes, edges of d or f bands and compounds of Pb, Bi or Po weren't tested."}, "notes": ["Spin–orbit coupling is left out. Where an edge is made of the levels of Te, other than s levels, it can change that carrier's mass severalfold, and the other values change with the mass.", "Masses are in electron masses, at the polar phonons' energy from each band edge, and α is the Fröhlich coupling. The model leaves out short-range forces, which can trap a carrier whatever its α.", "Here k is in the reciprocal vectors of the cell that is given.", "The remaining notes are on the crystal's structure and ground state.", "The gap in r²SCAN+rVV10 is typically 20 to 30% too narrow, by our tests.", "With spin–orbit coupling a gap in r²SCAN+rVV10 is usually too narrow, so it needn't be nearer the real one than the gap without."], "values": {"electron_frohlich_coupling": null, "electron_polaron_binding_meV": null, "electron_polaron_mass_m_e": null, "hole_frohlich_coupling": 1.38, "hole_polaron_binding_meV": 39, "hole_polaron_mass_m_e": 0.76, "mean_longitudinal_polar_phonon_meV": 28}, "structure": {"cell": {"a": 8.832, "b": 12.506, "c": 4.417}, "sites": [["Ca", "2a", 0, 0, 0], ["Ca", "4f", 0.25, 0.25, 0.5], ["Mg", "2b", 0.5, 0, 0], ["Te", "4h", 0.2632, 0, 0.5], ["Te", "4i", 0, 0.2558, 0]], "relaxed_in": "r²SCAN+rVV10", "starting_structure": "a calculated one, made by putting other elements into a structure from the Materials Project or the Crystallography Open Database and relaxing it with the learned potential PET-OMat"}, "ground_state": {"method": "r²SCAN+rVV10", "program": "dft", "energy_above_hull_meV_per_atom": 30, "magnetic_order": "none"}, "notes_on_the_results": {"notes": ["ε∞ is 6.29 and ε₀ is 14.3, and 1/ε∞ − 1/ε₀, as a mean over directions, is 0.0889. The longitudinal polar modes that screen most lie between 21 and 30 meV.", "Electrons, at Γ: the conductivity mass is 0.37, and α uses ⟨√m⟩² = 0.41. Summed over the polar modes, α is 1.27, and with a mean phonon of 28 meV the length √(ħ/2mω) is 18.3 Å. The polaron is bound by 35.8 meV, and its mass is 0.48. With the band's anisotropy, the coupling adds to the polaron's mass, to first order, as α = 1.47 would in a round band. By direction and band, the masses run from about 0.26 to 1.5 or more, so one mass stands for them only roughly. None of these numbers for the electrons counts as a value, since in r²SCAN+rVV10 another valley at the zone-boundary point k = (0, 1, 0.5), or a flat stretch of the band, lies within 0.05 eV of their edge, and the model leaves that out.", "Holes, at Γ: the conductivity mass is 0.59, and α uses ⟨√m⟩² = 0.49, over 3 bands. Summed over the polar modes, α is 1.38, and with a mean phonon of 28 meV the length √(ħ/2mω) is 16.8 Å. The polaron is bound by 38.9 meV, and its mass is 0.76. By direction and band, the masses run from about 0.16 to 0.81 or more, so one mass stands for them only roughly.", "Each band within 0.12 eV of an edge is calculated out to 0.4 Å⁻¹ from it, and interpolated smoothly between the calculated directions. The conductivity mass is from the carriers' mean squared speed in those bands, by Boltzmann's weights. Their kT is set to two fifths of the phonons' energy, so that a parabolic band's current would be carried at that energy.", "For the coupling and the range of masses, a band is taken as a parabola in each direction, which understates α and the polaron's mass where it flattens further out. Where it doesn't reach the phonons' energy, the parabola is fitted where it comes nearest to that, and is rough. In the coupling, a split-off band counts by its Boltzmann factor at 300 K, or is left out if it's over 0.04 eV away and flat in some direction. A polaron's mass is the conductivity mass times the factor that Feynman's whole solution gives for the ellipsoid that best fits its band."]}, "run_times": {"this_property": ["r²SCAN+rVV10 finite-difference Γ-point phonons with their ground state (8 atoms, 54 k-points): 52 s on 16 vCPUs (Intel Xeon).", "r²SCAN DFPT permittivity and Born charges with their ground state (8 atoms, 54 k-points, further k-points of its own for the field's response): 39 s on 16 vCPUs (Intel Xeon).", "r²SCAN+rVV10 single point with band energies, 3 runs (8 atoms, 45 k-points): from 19 s (bands at 56 k-points) to 32 s (bands at 17 k-points) on 4 vCPUs (Intel Xeon), summing to 75 s.", "Together these used 29 vCPU-minutes."]}}